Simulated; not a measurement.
{"formula": "Ba5(BO3)3F", "space_group": "Pnma", "property": "relaxed structure and ground state", "method": {"name": "r²SCAN", "program": "VASP 6.6.1", "in_general": "The crystal is relaxed with density functional theory in VASP, a plane-wave PAW code, using r²SCAN, a meta-GGA functional, with spin. DFT starts from a learned potential's guess (PET-MAD or PET-OMat) where that lies near the starting structure, and from the starting structure too where the guess goes far. A few collinear magnetic orders are tried wherever a moment survives, and the relaxation keeps the starting symmetry unless such an order lowers it. All this is at 0 K, for perfectly ordered crystals, without zero-point energy, spin–orbit coupling, a Hubbard U or long-range dispersion forces. VASP gives the energies, forces and stresses, and our own optimiser moves the atoms and the cell, with the stress corrected for the finite cutoff."}, "values": {"volume_Å3_per_atom": 16.21, "density_g_per_cm3": 5.02, "formation_energy_eV_per_atom": -3.14, "cohesive_energy_eV_per_atom": 6.18, "band_gap_eV": 4.61, "least_direct_gap_eV": 4.61, "magnetic_order": "none"}, "structure": {"cell": {"a": 7.632, "b": 14.839, "c": 10.306}, "sites": [["Ba", "4c", 0.2126, 0.25, 0.0209], ["Ba", "8d", 0.0258, 0.6103, 0.2526], ["Ba", "8d", 0.2465, 0.1195, 0.3739], ["B", "4c", 0.2212, 0.25, 0.6144], ["B", "8d", 0.1986, 0.0403, 0.0601], ["O", "4c", 0.067, 0.25, 0.5453], ["O", "4c", 0.2193, 0.25, 0.7492], ["O", "4c", 0.38, 0.25, 0.5507], ["O", "8d", 0.0923, 0.0892, 0.1429], ["O", "8d", 0.2212, 0.0374, 0.6047], ["O", "8d", 0.225, 0.0681, 0.9332], ["F", "4c", 0.3959, 0.25, 0.2356]], "relaxed_in": "r²SCAN", "starting_structure": "a measured one from the Crystallography Open Database", "before_relaxation": {"space_group": "Pnma", "cell": {"a": 7.608, "b": 14.83, "c": 10.287}, "sites": [["Ba", "4c", 0.2123, 0.25, 0.0207], ["Ba", "8d", 0.0262, 0.6101, 0.2517], ["Ba", "8d", 0.2441, 0.1195, 0.3737], ["B", "4c", 0.2194, 0.25, 0.6147], ["B", "8d", 0.1996, 0.0407, 0.0597], ["O", "4c", 0.0654, 0.25, 0.5461], ["O", "4c", 0.2187, 0.25, 0.7494], ["O", "4c", 0.3794, 0.25, 0.5507], ["O", "8d", 0.0919, 0.0884, 0.1428], ["O", "8d", 0.2193, 0.0373, 0.6052], ["O", "8d", 0.2265, 0.0685, 0.9336], ["F", "4c", 0.3984, 0.25, 0.2351]]}}, "measured": ["Measured at an unlisted temperature: a = 7.608 Å, b = 14.830 Å and c = 10.287 Å (Rashchenko et al., Journal of Applied Crystallography, 2013; COD 2300387). The relaxed volume is 0.6% larger. In the measured cell, the relaxed fractional coordinates put every atom within 0.02 Å of its measured place."], "notes_on_the_results": {"notes": ["Relaxed Ba₅(BO₃)₃F: space group Pnma, 72 atoms in the primitive cell, 16.21 Å³ per atom, 5.02 g/cm³", "Neighbours: Ba1 has 1 F at 2.62 Å and 7 O at 2.64 to 2.85 Å [1 more F at 3.48 Å]. Ba2 has 9 O at 2.62 to 3.21 Å. Ba3 has 2 F at 2.66 and 3.49 Å and 6 O at 2.68 to 2.96 Å [1 more O at 3.63 Å]. B1 and B2 have 3 O at 1.38 to 1.39 Å. O1, O2 and O3 have 1 B at 1.38 to 1.39 Å and 5 Ba at 2.64 to 3.02 Å. O4 has 1 B at 1.38 Å and 4 Ba (3 at 2.68 to 2.85 and 1 at 3.21 Å). O5 has 1 B at 1.38 Å and 3 Ba (1 at 2.62, 1 at 2.68 and 1 at 2.69 Å). O6 has 1 B at 1.39 Å and 4 Ba at 2.73 to 2.86 Å. F has 6 Ba (3 at 2.62 to 2.66 and 3 at 3.48 to 3.49 Å). The shortest Ba–B distance is 3.08 Å and Ba–Ba 3.82 Å.", "Formation energy: −3.140 eV per atom, from bcc Ba (space group Im-3m), α-rhombohedral B (space group R-3m), O₂ molecules and F₂ molecules.", "Magnetism: no moments survive from a start with parallel spins.", "Band gap (r²SCAN): 4.61 eV, direct, at Γ."]}, "run_times": {"this_calculation": ["The learned potential PET-MAD, first guess at the structure, which DFT may not use (72 atoms): 19 s on 4 vCPUs (AMD EPYC).", "VASP, r²SCAN single point, 2 runs (72 atoms): 19 min (4 k-points, spin-polarised, light settings) and 25 min (16 k-points) on 16 vCPUs.", "The learned potential PET-OMat, finite-difference Hessian to precondition DFT's relaxation (72 atoms): 19 s on 4 vCPUs (AMD EPYC).", "VASP, r²SCAN relaxation (72 atoms, 4 k-points, 5 steps): 50 min on 16 vCPUs (AMD EPYC).", "VASP, r²SCAN single point with band energies (72 atoms, 12 k-points, bands at 32 k-points): 61 min on 16 vCPUs (AMD EPYC).", "Together these used 41 vCPU-hours."]}}